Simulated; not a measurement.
{"formula": "RbTi2Br9", "space_group": "P2/c", "property": "point defect", "of": {"defect": "V on Ti's site"}, "method": {"name": "HSE06 supercell at one k-point, with the atoms held where r²SCAN+rVV10 left them after a search in PBEsol, and corrected for its size", "program": "VASP 6.6.1, with our DFT code for the band gap and the permittivities, and pydefect 0.10.1 for the correction", "known_error": "Twelve levels of V to Ni in five semiconductors, none an oxide or halide, lay 0.2 eV too near the valence band on average and up to 0.75."}, "notes": ["Charges from +1 to −3 were calculated, in a supercell of 48 atoms whose images lie 11.6 Å apart. There, at one mean-value k-point, away from Γ, VASP relaxed 26 defect structures with PBEsol, and then, with r²SCAN+rVV10, the best at each charge that the defect held. A relaxation stops, often at its first step in the second functional, once it is predicted to gain under 4 meV more in the first or 8 meV in the second, and that gain is counted. One that runs out of steps may have up to 50 meV left. The size correction (after Kumagai and Oba) uses a static permittivity of 6.6 to 10.7 by axis.", "Where V has a partly filled d or f shell, its levels are less sure, since its structures and spins come from semilocal functionals, and a hybrid too can misplace such a shell.", "Only the nearest neighbours are listed, so longer bonds may be left out.", "The remaining notes are on the crystal's structure and ground state.", "The gap of a halide in r²SCAN+rVV10 is typically 25 to 35% too narrow, by our tests."], "caution": "Some of these results are doubtful; see the notes after them.", "values": {"host_band_gap_eV": 2.69, "stable_charges": [1, 0, -1], "transition_levels": [{"charges": "+1/0", "above_valence_band_eV": 0.06, "below_conduction_band_eV": 2.63}, {"charges": "0/-1", "above_valence_band_eV": 1.44, "below_conduction_band_eV": 1.25}]}, "structure": {"cell": {"a": 9.571, "b": 6.518, "c": 12.564, "beta": 113.09}, "sites": [["Rb", "2e", 0, 0.0856, 0.25], ["Ti", "4g", 0.3233, 0.245, 0.6321], ["Br", "2f", 0.5, 0.4571, 0.25], ["Br", "4g", 0.1067, 0.3985, 0.6534], ["Br", "4g", 0.2036, 0.0782, 0.0553], ["Br", "4g", 0.2944, 0.4022, 0.4541], ["Br", "4g", 0.4112, 0.0904, 0.8443]], "relaxed_in": "r²SCAN+rVV10", "starting_structure": "a guess, made by putting other elements into another crystal's structure, and relaxing or resizing it with learned potentials"}, "ground_state": {"method": "r²SCAN+rVV10", "program": "our DFT code", "energy_above_hull_meV_per_atom": 5, "magnetic_order": "none"}, "notes_on_the_results": {"notes": ["VASP then ran HSE06 on three of the defect's structures and on the perfect cell, with the atoms held. Those are the states that were stable in r²SCAN or might become so, with any other spin that lay lowest in PBEsol but that neither of the two could hold, and the hybrid hasn't tested any other charge. The valence-band top is the perfect cell's highest level, moved by r²SCAN's step from its k-point to the true top, and the gap of 2.7 eV is HSE06's by our DFT code.", "As the Fermi level rises through the gap, the defect's charge goes from +1 to 0, then −1. (+1/0) lies 0.06 eV above the valence-band top and 2.63 eV below the conduction-band bottom. (0/−1) lies 1.44 eV above the valence-band top and 1.25 eV below the conduction-band bottom.", "Counting from the valence-band top, the study from r²SCAN+rVV10's energies, in the same gap, has (+1/0) at 0.61 eV; (0/−1) at 1.75 eV.", "At a charge of +1, it has 6 Br at 2.29 to 2.68 Å, where Ti had 6 Br at 2.38 to 2.66 Å. At a charge of 0, with one unpaired electron and 86% of the atoms' spin on one V, it has 6 Br at 2.34 to 2.63 Å, where Ti had 6 Br at 2.38 to 2.66 Å. At a charge of −1, with two unpaired electrons and 94% of the atoms' spin on one V, it has 6 Br at 2.43 to 2.62 Å, where Ti had 6 Br at 2.38 to 2.66 Å.", "The level (+1/0) lies so near the valence-band top that the charge +1 may not be stable. HSE06 often makes so wide a gap too narrow, by a few tenths of an eV or, in the widest, by over 2 eV, so levels may lie further from one edge or both than is given, and one just inside the true gap may be missed."]}, "run_times": {"this_property": ["Our DFT code, r²SCAN single point (24 atoms, 12 k-points): 10 s on 4 vCPUs (Intel Xeon).", "Our DFT code, r²SCAN single point (24 atoms, 60 k-points): 14 s on 16 vCPUs (Intel Xeon).", "Our DFT code, r²SCAN single point with band energies, 4 runs (24 atoms): from 10 s (45 k-points, bands at 4 k-points) to 16 s (12 k-points, bands at 55 k-points) on 16 vCPUs, summing to 54 s.", "Our DFT code, HSE06 single point with band energies (24 atoms, 12 k-points, bands at 3 k-points): 2.4 min on 32 vCPUs (Intel Xeon).", "Our DFT code, r²SCAN DFPT Γ-point phonons, permittivity and Born charges with their ground state (24 atoms, 24 k-points, further k-points of its own for the field's response): 94 s on 16 vCPUs (AMD EPYC).", "pydefect, finite-size charge corrections, 27 runs: 2 to 4 s each on 4 vCPUs, summing to 66 s.", "Its runs, timed or not, include those on the perfect crystal, and the semilocal search for the defect's structures."]}}